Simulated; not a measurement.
{"formula": "Rh4Si5", "space_group": "P2_1/m", "property": "dilute substitutional solute", "of": {"solute": "Y"}, "method": {"name": "r²SCAN supercell, relaxed in a fixed cell and corrected for its strain", "program": "dft", "known_error": "In pure non-magnetic metals, plain r²SCAN missed 22 measured heats of solution by 0.13 eV on average and up to 0.5, 32 changes of volume by 0.6 Å³ and up to 3.8, with transition metals' the worst, and 18 bindings with a vacancy by 0.07 eV and up to 0.2, and all three heats at saturation were 0.3 to 0.7 eV too high; no compound was checked."}, "notes": ["One atom of Y took the place of one of Rh or Si in a supercell of 108 atoms that repeats every 11.9 Å, and the atoms were relaxed in the fixed cell. Each of nine unlike sites was calculated.", "An element's sites are numbered in the order in which the structure lists them."], "structure": {"cell": {"a": 5.941, "b": 3.528, "c": 12.334, "beta": 100.03}, "sites": [["Rh", "2e", 0.1065, 0.25, 0.2735], ["Rh", "2e", 0.209, 0.25, 0.0503], ["Rh", "2e", 0.2878, 0.25, 0.7302], ["Rh", "2e", 0.3001, 0.25, 0.5002], ["Si", "2e", 0.0236, 0.25, 0.8601], ["Si", "2e", 0.4653, 0.25, 0.2237], ["Si", "2e", 0.4877, 0.25, 0.9227], ["Si", "2e", 0.6382, 0.25, 0.6356], ["Si", "2e", 0.8943, 0.25, 0.4235]], "relaxed_in": "r²SCAN", "starting_structure": "a calculated one from the Materials Project"}, "values": {"replaces": "Rh", "site": ["Rh", "2e", 0.209, 0.25, 0.0503], "heat_of_solution_from_its_element_eV": 0.18, "chemical_potential_of_the_replaced_atom_for_that_heat_from_its_element_eV": -1.63, "heat_of_solution_at_saturation_eV": 2.75, "change_of_volume_Å3_per_solute_atom": 13.7}, "ground_state": {"method": "r²SCAN", "program": "dft", "energy_above_hull_meV_per_atom": 0, "magnetic_order": "none"}, "notes_on_the_results": {"notes": ["Its heat of solution on Rh2 is 0.18 eV, counted from hcp Y (space group P6_3/mmc, ferromagnetic in r²SCAN, unlike the real metal; the moments lower that metal by about 40 meV per Y atom). That is for the growth of the host that favours the solute most, with a chemical potential, counted from the element at 0 K, of −1.63 eV for Rh, in equilibrium with solid Rh₃Si₄ from the Materials Project. The heat would be 0.46 eV on Si1, 0.59 eV on Si3, 1.21 eV on Si4, 1.30 eV on Rh4, 1.36 eV on Si5, 1.40 eV on Rh3, 1.77 eV on Rh1 and 1.79 eV on Si2, in the growth that favours each. So those differences needn't be site preferences. The Y prefers the site of Rh2 to that of Si1 by 0.31 eV where the host is grown poorest in Rh, and the site of Rh2 to that of Si1 by 0.24 eV where it is poorest in Si. At saturation the heat on Rh2 is 2.75 eV, with chemical potentials, counted from the elements at 0 K, of −2.57 eV for Y and −1.63 eV for Rh, in equilibrium with solid Rh₃Si₄ from the Materials Project and solid YRh₂Si₂ from the Materials Project. The higher the heat at saturation, the less dissolves.", "With the Y on Rh2, relaxing moves the nearest atoms: 7 Si by between 0.05 Å inwards and 0.61 Å outwards. The Y ends 0.39 Å off the site, and as nearest neighbours has 7 Si at 2.63 to 2.85 Å and 2 Rh at 3.09 Å. By the cell's stress and the host's bulk modulus, each atom of Y would swell the crystal by 13.7 Å³, or 97% of a mean atom's volume. For the fixed cell's strain, 0.05 eV has been taken off its energy there. For a large misfit, larger cells changed the heats by up to 0.2 eV in our three tests, and may change them by more. This state has no moments, and no run started with one on the solute.", "On Si1 the Y would change the volume by +13.4 Å³, and has 6 Rh at 2.63 to 2.78 Å and 2 Si at 3.05 to 3.14 Å. On Si3 it would change the volume by +13.2 Å³, and has 4 Rh at 2.62 to 2.90 Å and 6 Si at 2.75 to 3.09 Å. On Si4 it would change the volume by +13.4 Å³, and has 6 Rh at 2.62 to 2.99 Å and 6 Si at 2.90 to 3.13 Å. On Rh4 it would change the volume by +15.9 Å³, and has 6 Si at 2.68 to 2.79 Å and 4 Rh at 2.78 to 3.15 Å.", "No site between the atoms was calculated. Each cell was relaxed again after the Y had been pushed 0.3 Å off its place, so that no symmetry could hold it. That gained no more than 0.02 eV. A lower form may still have been missed. Zero-point motion and the entropy of vibrations are left out."]}, "run_times": {"this_property": ["Choice of a supercell: 2 s on 16 vCPUs (AMD EPYC).", "r²SCAN single point, 21 runs: from 15 s (18 atoms, 576 k-points) to 5.8 min (108 atoms, 96 k-points) on 16 vCPUs, summing to 57 min.", "r²SCAN relaxation in a fixed cell, 27 runs (108 atoms, 12 k-points): from 57 s (5 steps) to 6.1 min (8 steps) on 16 vCPUs, summing to 52 min.", "Together these used 29 vCPU-hours.", "Its runs, timed or not, include those on the perfect crystal, but not any shared ones behind its elements' energies and its competing phases."]}}